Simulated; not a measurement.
{"formula": "CrZrTiO6", "space_group": "P4_2nm", "property": "refractive index and optical absorption", "method": {"name": "r²SCAN+U by independent particles, moved to HSE06's gap, without excitons, local fields, phonons or spin–orbit coupling", "program": "dft", "known_error": "We have no test on magnets, and in our tests on 54 other crystals with direct gaps over 1.2 eV, it missed the refractive index measured below the gap by 3% on average."}, "notes": ["HSE06 can hold up moments and open a false gap in a compound that is really a metal, as many with one d electron or a mixed valence are.", "The onsets share the error of HSE06's gap. In our tests on 44 magnetic insulators of 3d metals, HSE06 missed the measured gap, mostly an edge of absorption, by 0.7 eV on average, and was usually too wide.", "The remaining notes are on the crystal's structure and ground state.", "r²SCAN+U can choose the wrong magnetic order, or give one to a crystal that really has none."], "caution": "Some of these results are doubtful; see the notes after them.", "values": {"refractive_index_at_long_wavelengths": 2.53, "electronic_permittivity": 6.41, "refractive_index_at_589_nm": 3.09, "refractive_index_at_589_nm_by_polarisation": {"across c": 3.2, "along c": 2.87}, "birefringence_at_long_wavelengths": 0.067, "birefringence_at_589_nm": 0.329, "abbe_number": null, "onset_of_direct_absorption_at_1_per_μm_eV": 1.75, "onset_above_band_gap_eV": 0.05, "onset_of_direct_absorption_at_10_per_μm_eV": 2.11, "direct_absorption_at_589_nm_per_μm": 9.9, "efficiency_of_an_ideal_solar_cell_0.5_μm_thick_by_direct_absorption_percent": 26.8}, "structure": {"cell": {"a": 4.625, "c": 9.162}, "sites": [["Cr", "2a", 0, 0, 0], ["Zr", "2a", 0, 0, 0.3304], ["Ti", "2a", 0, 0, 0.669], ["O", "4c", 0.1846, 0.1846, 0.8356], ["O", "4c", 0.202, 0.202, 0.1551], ["O", "4c", 0.2088, 0.2088, 0.5076]], "relaxed_in": "r²SCAN+U (U = 1 eV on Cr and 1.4 eV on Ti)", "starting_structure": "a calculated one from the Alexandria database"}, "ground_state": {"method": "r²SCAN+U", "program": "dft", "energy_above_hull_meV_per_atom": 103, "magnetic_order": "ferromagnetic"}, "notes_on_the_results": {"notes": ["Every transition is moved up by 1.22 eV, which makes the least direct gap 1.74 eV, as in HSE06. The band gap in HSE06 is 1.70 eV, and without phonons nothing is absorbed between the two.", "The transition across r²SCAN+U's least direct gap, at Z, is weak: its Kane energy 2|p|²/m is 0.11 eV, as a mean over polarisations (0.16 across c and 0.00 along c). Several states lie at each end, and the Kane energy is summed over those at one end. The first transition at that point whose mean Kane energy is 1 eV or more lies 2.65 eV higher.", "Some polarisation reaches 1 per μm at 1.74 eV, and at 1.82 eV all of them do, a spread of 0.08 eV. By axis, it is first reached at 1.74 eV across c and 1.82 eV along c.", "Up to 9 eV, the mean ε₂, smoothed by 0.1 eV, has peaks of 4.3 at 2.3 eV, 3.2 at 3.0 eV, 6.4 at 5.9 eV and 6.0 at 7.8 eV.", "Light of 589 nm lies above the direct gap, so the index there is the real part of a complex one, which we haven't tested and which can change fast with the wavelength. The mean index doesn't rise from 656 nm to 486, where it is 2.97 and 2.35, so it has no Abbe number.", "Sunlight (AM1.5G) offers 22.5 mA/cm² above the band gap of 1.70 eV, of which a film 500 nm thick on a mirror, with no reflection at its front, absorbs 20.8. With only the radiative loss of a perfect absorber with that gap, a film's efficiency would be 26.8%. That is as uncertain as the absorption near the edge.", "The shift exceeds the gap that it corrects, so the strength of the absorption near the edge is uncertain. Where that absorption is strong, the index is uncertain too, even at long wavelengths. In a magnet one shift for all transitions is crude, and those within an ion's own shell, which colour many such crystals, are missing.", "The remaining notes are on the crystal's structure and ground state.", "In our tests on oxides of tetravalent or pentavalent Cr, so narrow a gap in r²SCAN with a U was typically a quarter of HSE06's. So it may be several times too narrow, though the only one that we could set against measurement was too wide."]}, "run_times": {"this_property": ["HSE06 single point with band energies (18 atoms, 75 k-points, bands at 6 k-points, spin-polarised): 50 s on 16 vCPUs (AMD EPYC).", "r²SCAN+U single point with independent-particle optics (18 atoms, 196 k-points, 98-point k-mesh for the optics, 153 bands, k·p interpolation between the k-points, spin-polarised): 2.8 min on 4 vCPUs (AMD EPYC).", "r²SCAN+U single point with independent-particle optics (18 atoms, 196 k-points, 1 k-point for the optics, 53 empty bands, spin-polarised): 1.9 min on 4 vCPUs (AMD EPYC).", "Together these used 32 vCPU-minutes."]}}